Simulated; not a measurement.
{"formula": "La4As2TeS", "space_group": "Imma", "property": "relaxed structure and formation energy", "method": {"name": "r²SCAN+rVV10", "program": "dft"}, "notes": ["A learned potential took the relaxation's first steps, and DFT finished it. No distortion of lower symmetry was looked for, except any that an order of spins or orbitals brings, so the crystal may be unstable against one.", "The values with spin–orbit coupling rest on a further run, with no atom moved. All the others leave it out.", "The hull is built from a list of measured and predicted phases of these elements, in the same method. Most of those were relaxed by a learned potential and then loosely by DFT, which in a few left the potential's cell as it was.", "The states at the Fermi level are averaged over about 0.1 eV.", "A label such as La1 counts that element's sites, in the structure's order.", "The formation energy is relative to double hcp La, grey As, trigonal Te and orthorhombic S₈.", "Our list of phases has no other structure of this formula, so none was compared."], "values": {"formation_energy_eV_per_atom": -2.008, "energy_above_hull_meV_per_atom": 33, "cohesive_energy_eV_per_atom": 5.59, "band_gap_eV": 0.0, "states_at_fermi_level_per_eV_per_atom": 0.38, "unenhanced_sommerfeld_coefficient_mJ_per_K2_per_mol_of_atoms": 0.91, "density_g_per_cm3": 6.09, "volume_Å3_per_atom": 29.49, "magnetic_order": "none", "formation_energy_with_spin_orbit_eV_per_atom": -2.008, "band_gap_with_spin_orbit_eV": 0.0, "states_at_fermi_level_with_spin_orbit_per_eV_per_atom": 0.38, "dimensions_of_bonding": 3, "is_polar": false, "nearest_neighbours_Å": {"La–As": 2.99, "La–S": 3.09, "La–Te": 3.19}, "neighbours": {"La1": "3 As (2 at 2.99 and 1 at 3.10 Å), 1 S at 3.09 Å and 2 Te at 3.19 Å [LaAs₃STe₂ octahedron, angles 86 to 93°]", "La2": "3 As (1 at 2.99 and 2 at 3.09 Å), 2 S at 3.09 Å and 1 Te at 3.19 Å [LaAs₃S₂Te octahedron]", "As1": "6 La (4 at 3.09 and 2 at 3.10 Å)", "As2": "6 La at 2.99 Å", "Te": "6 La at 3.19 Å", "S": "6 La at 3.09 Å"}, "lowest_mixture_of_other_formulas": [{"formula": "La2AsTe", "space_group": "R-3m", "share_of_atoms": 0.5, "formation_energy_eV_per_atom": -1.906, "structure_is_from": "Alexandria"}, {"formula": "La3As2S", "space_group": "Immm", "share_of_atoms": 0.25, "formation_energy_eV_per_atom": -2.078, "structure_is_from": "Alexandria"}, {"formula": "La3AsS2", "space_group": "Immm", "share_of_atoms": 0.25, "formation_energy_eV_per_atom": -2.275, "structure_is_from": "Alexandria"}], "energy_above_that_mixture_meV_per_atom": 33}, "structure": {"cell": {"a": 8.701, "b": 8.779, "c": 12.355}, "sites": [["La", "8h", 0, 0.0161, 0.2503], ["La", "8i", 0.2498, 0.25, 0.0079], ["As", "4a", 0, 0, 0], ["As", "4c", 0.25, 0.25, 0.25], ["Te", "4d", 0.25, 0.25, 0.75], ["S", "4b", 0, 0, 0.5]], "relaxed_in": "r²SCAN+rVV10", "before_relaxation": {"source": "a calculated one from the Alexandria database", "space_group": "Imma", "cell": {"a": 8.724, "b": 8.811, "c": 12.399}, "sites": [["La", "8h", 0, 0.0162, 0.2505], ["La", "8i", 0.25, 0.25, 0.008], ["As", "4a", 0, 0, 0], ["As", "4c", 0.25, 0.25, 0.25], ["Te", "4d", 0.25, 0.25, 0.75], ["S", "4b", 0, 0, 0.5]]}}, "notes_on_the_results": {"notes": ["Through its 3 As, 2 Te and 1 S, La1 shares edges with 12 La, and corners with 6 La (La–As/S/Te–La 180°). Through its 3 As, 1 Te and 2 S, La2 shares edges with 12 La, and corners with 6 La (La–As/S/Te–La 180°).", "No lower state came from starting with parallel spins."], "on_the_method": {"known_error": "On compounds with a large volume per atom in our tests, it missed measured formation enthalpies by 0.06 eV per atom and volumes by 1.7% on average. Its competing phases and elements may have used any of our builds. Put on one zero, their energies agreed within 0.13 meV per atom in nine of ten, but about one magnetic run in fifty ended in another state."}}, "run_times": {"relaxation_and_ground_state": ["The learned potential PET-MAD, first guess at the structure, which DFT may not use (16 atoms): 9 s on 4 vCPUs (Intel Xeon).", "r²SCAN+rVV10 single point, 2 runs (16 atoms): 23 s (72 k-points, light settings) and 44 s (3×3×3 k-mesh, spin-polarised) on 4 vCPUs (Intel Xeon).", "r²SCAN+rVV10 single point, 3 runs (16 atoms): from 12 s (72 k-points, spin-polarised, light settings) to 17 s (192 k-points) on 16 vCPUs (Intel Xeon), summing to 45 s.", "r²SCAN+rVV10 relaxation, 2 runs (16 atoms, 4 steps): 20 s (72 k-points) and 31 s (192 k-points) on 16 vCPUs (Intel Xeon).", "r²SCAN+rVV10 single point with band energies (16 atoms, 5×5×5 k-mesh, bands at 98 k-points): 39 s on 16 vCPUs (Intel Xeon).", "r²SCAN+rVV10 single point with density of states (16 atoms, 48 k-points, 384-point k-mesh for the density of states): 22 s on 16 vCPUs (Intel Xeon).", "r²SCAN+rVV10+SOC single point with density of states (16 atoms, 48 k-points, 384-point k-mesh for the density of states): 1.9 min on 16 vCPUs (Intel Xeon).", "Together these used 77 vCPU-minutes."]}}